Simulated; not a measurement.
{"formula": "TiFeRuSi", "space_group": "F-43m", "property": "point defect", "of": {"defect": "As on Si's site"}, "method": {"name": "r²SCAN supercell at one k-point, searched from several starting structures in PBEsol, corrected for its size, and set against HSE06's band edges", "program": "VASP 6.6.1, with our DFT code for the band edges and the permittivity, and pydefect 0.10.1 for the correction"}, "notes": ["Charges from +1 to −1 were calculated, in a supercell of 64 atoms whose images lie 10.1 Å apart. There, at one mean-value k-point, away from Γ, VASP relaxed eight defect structures with PBEsol, and then, with r²SCAN, the best at each charge that the defect held. A relaxation stops, often at its first step in the second functional, once it is predicted to gain under 4 meV more in the first or 8 meV in the second, and that gain is counted. One that runs out of steps may have up to 50 meV left. The size correction (after Kumagai and Oba) uses a static permittivity of 52.", "Only the nearest neighbours are listed, so longer bonds may be left out. HSE06 may make the gap of a non-magnetic compound of Fe far too wide, as it does pyrite's by over 1 eV, so levels may lie nearer one edge or both than is given. The edges' error also passes into the formation energies of charged states, and of those with a shallow or localised carrier.", "The remaining notes are on the crystal's structure and ground state.", "r²SCAN puts the magnetic metals Cr, Fe and Co too low in energy beside many of their compounds, so one that has been made can seem unstable, most of all where that element is among its competing phases.", "In an intermetallic compound, boride, carbide or silicide of a transition metal, the gap in r²SCAN can be too wide as well as too narrow."], "caution": "Some of these results are doubtful; see the notes after them.", "structure": {"cell": {"a": 5.821}, "sites": [["Ti", "4a", 0, 0, 0], ["Fe", "4c", 0.25, 0.25, 0.25], ["Ru", "4d", 0.75, 0.75, 0.75], ["Si", "4b", 0.5, 0.5, 0.5]], "relaxed_in": "r²SCAN", "starting_structure": "a calculated one from the Open Quantum Materials Database"}, "values": {"host_band_gap_eV": 1.37, "stable_charges": [1, 0], "transition_levels": [{"charges": "+1/0", "above_valence_band_eV": 1.37, "below_conduction_band_eV": 0.0, "kind": "shallow donor"}], "formation_energy_with_fermi_level_at_valence_band_top_eV": {"+1": 0.96, "0": 2.33}, "formation_energy_with_fermi_level_in_mid_gap_eV": 1.64, "growth_for_these_energies": {"favours_the_defect": "most", "chemical_potentials_from_elements_at_0_K_eV": {"As": -1.1, "Si": -1.09}, "in_equilibrium_with": ["the phases into which the crystal would decompose, in its place", "elemental Fe", "solid Fe₂TiSi from the Materials Project", "solid TiAs from the Materials Project"]}}, "ground_state": {"method": "r²SCAN", "program": "our DFT code", "energy_above_hull_meV_per_atom": 39, "magnetic_order": "none"}, "notes_on_the_results": {"notes": ["Aligned by the mean electrostatic potential, HSE06's valence-band top lies 0.40 eV below r²SCAN's, and its conduction-band bottom 0.37 eV above r²SCAN's, whose gap is 0.61 eV with the supercell's settings. Unless it is said below, a deep level stays put while those edges move, so its depth changes by that edge's shift.", "The level (+1/0) is shallow: no deeper state of its electron was found by a search that began in PBEsol, and a hydrogen-like model with a calculated band mass of 0.6 free-electron masses binds it by under 0.01 eV.", "At a charge of +1, it has 4 Fe at 2.53 Å, 4 Ru at 2.54 Å and 6 Ti at 2.93 Å, where Si had 4 Fe at 2.52 Å, 4 Ru at 2.52 Å and 6 Ti at 2.91 Å.", "These energies put the crystal 39 meV per atom above its competing phases of other formulas, so it is taken as level with them, which narrows the chemical potentials' range or fixes them.", "This method can miss carriers that trap themselves on low-spin Co in its oxides, so it may miss one on Fe and Ru here, and a shallow level may in truth be deep. At a charge of −1 the extra electrons spread widely from each of the search's usual starting structures that settled in PBEsol, whose conduction band lies too low. So three distorted starting structures were relaxed again at a k-point where that band lies 0.20 eV higher. None gave a settled structure with those electrons localised in the gap. A DX centre isn't ruled out."], "on_the_method": {"known_error": "Twenty donors' levels were 0.15 eV from measured ones on average, but the seven deeper than 0.1 eV were 0.4 off and the worst 1.4; formation energies were 0.5 eV off for Schottky and Frenkel pairs, nearly all in halides, and a like calculation of neutral oxygen vacancies was 0.8 eV off."}}, "run_times": {"this_property": ["Our DFT code, r²SCAN single point (4 atoms, 6×6×6 k-mesh): 5 s on 4 vCPUs (AMD EPYC).", "Our DFT code, HSE06 single point with band energies (4 atoms, 7×7×7 k-mesh, bands at 2 k-points): 20 s on 16 vCPUs (AMD EPYC).", "Our DFT code, r²SCAN single point with band energies (4 atoms, 7×7×7 k-mesh, bands at 4 k-points): 5 s on 4 vCPUs (AMD EPYC).", "Our DFT code, r²SCAN DFPT Γ-point phonons, permittivity and Born charges with their ground state (4 atoms, 9×9×9 k-mesh, further k-points of its own for the field's response): 31 s on 4 vCPUs (AMD EPYC).", "pydefect, finite-size charge corrections, 7 runs: 2 to 3 s each on 4 vCPUs (AMD EPYC), summing to 16 s.", "Its runs, timed or not, include those on the perfect crystal, and any on an element, but not those behind its hull of competing phases."]}}